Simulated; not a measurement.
{"material": "amorphous C₈₅H₁₅ at 2.180 g/cm³", "nominal_atomic_percent": {"C": 85.0, "H": 15.0}, "how_its_cells_were_made": "Learned potentials (NEPs) cooled 6 melts of about 112 atoms (starting temperature 4000 K) at 140 K/ps, at the stated density. Of several coolings of each, the amorphous one of lowest energy was annealed by the learned potential PET-MAD. The amorphous ones were 4 from NEP89. VASP, in r²SCAN+rVV10 without spin, then relaxed each glass's atoms at 0 K. Springs hindered gas molecules from forming while it was hot. The density is an input. So fast a quench leaves far more dangling bonds than a real film has, and the composition may really crystallise or unmix.", "cell": "Number 4 of 4. One cell's values scatter about the glass's.", "atoms_in_the_cell": {"C": 93, "H": 16}, "structure": {"method": "A learned potential's quench, last relaxed in r²SCAN+rVV10 by our DFT code.", "cubic_cell_side_angstrom": 9.521, "positions_angstrom": {"C": [[9.49, 6.85, 1.18], [8.5, 6.48, 3.41], [7.07, 4.15, 0.86], [2.17, 2.14, 8.14], [5.48, 7.37, 2.83], [2.54, 3.02, 4.44], [5.6, 6.68, 5.22], [2.43, 7.07, 7.05], [8.36, 4.16, 5.26], [3.99, 3.19, 6.9], [1.66, 6.62, 4.21], [1.27, 1.03, 0.98], [4.91, 0.12, 4.6], [6.63, 8.49, 0.52], [4.35, 2.15, 2.14], [4.62, 0.54, 5.87], [8.2, 5.21, 7.53], [9.18, 0.71, 4.2], [1.27, 3.6, 2.14], [9.1, 0.63, 2.72], [0.66, 6.48, 8.46], [7.58, 5.49, 2.82], [3.67, 7.32, 6.63], [1.72, 5.84, 7.53], [5.82, 3.83, 2.89], [5.75, 7.33, 0.42], [6.14, 3.76, 7.41], [5.98, 3.62, 1.47], [5.13, 6.9, 1.58], [6.68, 4.71, 3.57], [5.51, 0.4, 6.96], [4.88, 3.22, 7.98], [8.24, 0.21, 1.69], [1.92, 2.65, 5.72], [7.67, 5.29, 1.43], [3.76, 9.1, 3.87], [7.91, 3.54, 9.3], [5.93, 6.65, 7.5], [2.67, 2.69, 6.93], [8.61, 0.36, 0.31], [0.34, 0.98, 9.46], [3.06, 2.11, 9.23], [8.12, 6.92, 4.65], [1.3, 7.99, 6.79], [8.4, 8.18, 5.4], [7.03, 6.24, 5.43], [2.09, 7.89, 0.78], [4.95, 6.77, 4.0], [7.52, 9.26, 8.99], [0.63, 2.15, 5.9], [4.38, 2.72, 9.22], [4.95, 2.76, 0.99], [7.13, 9.03, 5.32], [8.56, 3.09, 4.43], [0.84, 1.58, 8.23], [3.97, 3.2, 4.45], [6.14, 0.25, 9.3], [9.34, 1.97, 4.74], [9.34, 4.15, 9.49], [8.51, 6.03, 0.61], [9.06, 5.51, 8.79], [1.38, 7.37, 3.05], [4.64, 3.55, 5.67], [4.98, 6.69, 6.46], [3.21, 9.29, 2.65], [5.37, 6.72, 8.77], [0.88, 4.09, 0.87], [1.17, 8.97, 5.74], [3.49, 1.02, 1.9], [6.94, 4.72, 5.08], [6.26, 9.16, 4.28], [6.81, 9.43, 6.64], [4.75, 2.98, 3.29], [6.39, 8.49, 2.96], [1.03, 7.12, 0.3], [0.09, 6.98, 2.57], [0.02, 9.08, 5.05], [1.84, 3.34, 3.22], [9.12, 4.78, 6.35], [7.34, 4.08, 8.01], [7.08, 8.91, 1.85], [2.65, 1.34, 0.8], [5.12, 0.27, 8.26], [1.38, 5.75, 5.04], [2.24, 8.19, 2.17], [0.08, 1.74, 7.1], [7.37, 6.47, 6.95], [8.36, 7.77, 6.95], [7.65, 8.9, 7.58], [0.9, 5.3, 6.28], [0.21, 7.52, 7.45], [5.93, 4.01, 5.98], [0.85, 0.93, 2.3]], "H": [[4.07, 0.29, 8.53], [2.35, 5.06, 7.97], [3.6, 0.79, 6.1], [7.84, 2.93, 3.64], [1.56, 1.13, 3.06], [3.75, 8.34, 6.28], [1.99, 0.09, 5.5], [2.82, 8.3, 0.09], [4.39, 6.25, 8.83], [8.57, 1.44, 7.08], [4.45, 6.05, 1.51], [3.31, 8.29, 4.43], [6.1, 1.09, 0.47], [7.87, 2.45, 9.36], [3.95, 6.36, 3.94], [1.64, 4.82, 0.57]]}}, "density": {"method": "It's an input.", "g_per_cm3": 2.18}, "pressure": {"method": "The static pressure at that density, in r²SCAN+rVV10 by our DFT code.", "known_error": "It was within 1.5 GPa of VASP's in 19 films. It depends on the quench, and isn't a prediction of a deposited film's stress.", "gpa": 2.1}, "thermal_conductivity": {"method": "Calculated by the harmonic theory of Allen and Feldman, in r²SCAN+rVV10 without spin, by our plane-wave PAW DFT code. That relaxed the cell's atoms again at its volume, to 0.003 eV/Å, and found its force constants by perturbation theory, at 500 eV and the k-point (¼, ¼, ¼). They were interpolated to 4×4×4 wavevectors. The long-ranged forces of the Born charges are left out in this cell, where the filled and empty levels at that k-point, which may be a defect's, lie within 0.5 eV, and the levels there are smeared by 0.05 eV. A mode's diffusivity sums its couplings to the others by the heat flux, and we gave that sum's delta function a Gaussian's standard deviation of 2.7 meV, which is four spacings of the lower half of the modes. The modes have Bose–Einstein statistics, and the structure is frozen at every temperature. Anharmonicity, the long free paths of sound waves, any electrons' heat and a film's interfaces are left out.", "known_error": "It failed its check, and can read far too low. For 17 films of silicon nitride, silicon and carbon at room temperature, it gave a median 0.7 of the measured value, and 0.4 to 1.0 for eight in ten. It told them apart no better than one constant does. Hydrogenated silicon came out at a third of the measured value, and a bulk diamond-like carbon at under a tenth. Three carbon films read 0.8 to 1.5 at room temperature, and 0.4 to 0.9 at 100 K.", "cautions": ["Some of these results are doubtful; see the notes after them."], "at_300_k_w_per_m_k": 1.62, "along_x_y_and_z_at_300_k_w_per_m_k": [1.51, 0.872, 2.48], "by_temperature_w_per_m_k": {"100 K": 0.451, "150 K": 0.784, "200 K": 1.1, "250 K": 1.38, "300 K": 1.62, "400 K": 1.98, "500 K": 2.23, "600 K": 2.39}, "notes_on_the_results": {"cautions": ["In this cell, halving or doubling the Gaussian changes the value at 100 K by 17%."]}}, "notes_on_the_results": {"remarks": ["2 of the 6 melts ended with crystallites or stacked layers, and are left out."]}, "run_times": ["r²SCAN+rVV10 relaxation, perturbation theory and Allen–Feldman sums in our DFT code (109 atoms): 338 s on 16 vCPUs (AMD EPYC)."]}